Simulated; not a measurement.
{"formula": "CsI2", "space_group": "I4/mmm", "property": "refractive index and optical absorption", "method": {"name": "r²SCAN+rVV10 by independent particles, moved to HSE06's gap, without excitons, local fields, phonons or spin–orbit coupling", "program": "dft", "known_error": "In our tests on 54 crystals with direct gaps over 1.2 eV, it missed the refractive index measured below the gap by 3% on average, while Abbe numbers were about a quarter too high, and absorption near the edge was often only half the measured."}, "notes": ["Local fields, which are strong in a molecule or a molecular ion, would lower the index most along its bonds, and can halve the birefringence. If p, d or f levels of I form a band edge, spin–orbit coupling mixes them, which can shrink the spread between polarisations.", "The onsets share the error of HSE06's gap. In our tests on 150 semiconductors to which it gave 1 to 4 eV, HSE06 missed the measured gap by 0.3 eV on average, and was up to about 1 eV too narrow in ionic ones.", "Coordinates of k are in the reciprocal axes of the conventional cell.", "The remaining notes are on the crystal's structure and ground state.", "The gap of a halide in r²SCAN+rVV10 is typically 25 to 35% too narrow, by our tests.", "With spin–orbit coupling a gap in r²SCAN+rVV10 is usually too narrow, so it needn't be nearer the real one than the gap without."], "caution": "Some of these results are doubtful; see the notes after them.", "structure": {"cell": {"a": 5.073, "c": 24.165}, "sites": [["Cs", "4e", 0, 0, 0.1429], ["I", "4e", 0, 0, 0.3048], ["I", "4e", 0, 0, 0.4401]], "relaxed_in": "r²SCAN+rVV10", "starting_structure": "a calculated one, made by putting other elements into a structure from the Materials Project or the Crystallography Open Database and relaxing it with the learned potential PET-OMat"}, "values": {"refractive_index_at_long_wavelengths": 2.23, "electronic_permittivity": 5.45, "refractive_index_at_589_nm": 3.34, "refractive_index_at_589_nm_by_polarisation": {"across c": 1.8, "along c": 6.42}, "birefringence_at_long_wavelengths": 1.46, "birefringence_at_589_nm": 4.618, "abbe_number": null, "onset_of_direct_absorption_at_1_per_μm_eV": 2.14, "onset_above_band_gap_eV": 0.03, "onset_of_direct_absorption_at_10_per_μm_eV": 2.16, "direct_absorption_at_589_nm_per_μm": 0, "efficiency_of_an_ideal_solar_cell_0.5_μm_thick_by_direct_absorption_percent": 19.4}, "ground_state": {"method": "r²SCAN+rVV10", "program": "dft", "energy_above_hull_meV_per_atom": 38, "magnetic_order": "none"}, "notes_on_the_results": {"notes": ["Every transition is moved up by 0.37 eV, which makes the least direct gap 2.14 eV, as in HSE06. The band gap in HSE06 is 2.11 eV, and without phonons nothing is absorbed between the two.", "The transition across r²SCAN+rVV10's least direct gap, at the zone-boundary point k = (0, 0, 1), is allowed: its Kane energy 2|p|²/m is 4.56 eV, as a mean over polarisations (0.00 across c and 14 along c).", "Some polarisation reaches 1 per μm at 2.14 eV, and at 2.37 eV all of them do, a spread of 0.23 eV. By axis, it is first reached at 2.37 eV across c and 2.14 eV along c.", "Up to 9 eV, the mean ε₂, smoothed by 0.1 eV, has peaks of 21 at 2.5 eV and 5.2 at 7.7 eV.", "The mean index rises by 0.3030 from 656 to 486 nm, for an Abbe number of 7.8, which doesn't count, since the crystal absorbs at or near those wavelengths.", "The mean indices, the absorption, its onsets and the efficiency are from n and k averaged over the three principal polarisations, whose permittivities are the eigenvalues of the complex tensor. The electronic permittivity is the mean of those eigenvalues in the static limit, and so needn't be the mean index squared.", "Sunlight (AM1.5G) offers 12.3 mA/cm² above the band gap of 2.11 eV, of which a film 500 nm thick on a mirror, with no reflection at its front, absorbs 11.7. With only the radiative loss of a perfect absorber with that gap, a film's efficiency would be 19.4%.", "At photon energies where a polarisation has a negative ε₁ and an ε₂ under 0.05, it reflects light and hardly absorbs it, so its k counts as zero in the absorption, the onsets and the efficiency.", "Spin–orbit coupling, which is left out, narrows the least direct gap by 0.18 eV, and may move the onsets by as much. The absorption at 589 nm could then be much stronger."]}, "run_times": {"this_property": ["HSE06 single point with band energies (6 atoms, 49 k-points, bands at 5 k-points): 20 s on 16 vCPUs (Intel Xeon).", "r²SCAN+rVV10 single point with independent-particle optics (6 atoms, 64 k-points, 94 bands, k·p interpolation between the k-points): 42 s on 4 vCPUs (Intel Xeon).", "r²SCAN+rVV10 single point with independent-particle optics (6 atoms, 64 k-points, 1 k-point for the optics, 16 empty bands): 14 s on 4 vCPUs (AMD EPYC).", "Together these used 9.1 vCPU-minutes."]}}